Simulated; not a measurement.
{"formula": "BaSO3", "space_group": "Pm", "property": "band gap under pressure", "method": {"name": "r²SCAN, from cells of slightly less and more volume with the shape and atoms relaxed, at 0 K", "program": "dft", "known_error": "In our tests of r²SCAN on nine mostly stiff crystals without moments, the gap's dE/d ln V was on average 1.0 eV from the measured one and its dE/dP 7 meV per GPa, though a soft crystal's error per GPa can be many times that."}, "notes": ["The remaining notes are on the crystal's structure and ground state.", "The gap in r²SCAN is typically 20 to 30% too narrow, by our tests."], "caution": "Some of these results are doubtful; see the notes after them.", "structure": {"cell": {"a": 4.662, "b": 5.49, "c": 6.842, "beta": 107.72}, "sites": [["Ba", "1a", 0, 0, 0], ["Ba", "1b", 0.3023, 0.5, 0.5545], ["S", "1a", 0.7249, 0, 0.4558], ["S", "1b", 0.5004, 0.5, 0.0907], ["O", "1a", 0.3807, 0, 0.4061], ["O", "1b", 0.1924, 0.5, 0.1302], ["O", "2c", 0.4853, 0.279, 0.9504], ["O", "2c", 0.8289, 0.2204, 0.598]], "relaxed_in": "r²SCAN", "starting_structure": "a calculated one from the Alexandria database"}, "values": {"gap_slope_with_pressure_meV_per_GPa": null, "gap_slope_with_log_volume_eV": null, "least_direct_gap_slope_with_log_volume_eV": null, "hydrostatic_bulk_modulus_GPa": null}, "ground_state": {"method": "r²SCAN", "program": "dft", "energy_above_hull_meV_per_atom": 100, "band_gap_eV": 4.98, "magnetic_order": "none"}, "notes_on_the_results": {"notes": ["Under pressure the cell's shape doesn't follow smoothly, so the numbers that follow may be far off, and don't count as results. With 2% less and more volume (steps of 0.02 in ln V), and the shape and atoms relaxed, the pressure changes by +1.11 and −1.01 GPa, which is a bulk modulus of 53.0 GPa. Each 1% of volume changes a by 0.30%, b by 0.26% and c by 0.42%, and the angles too. The r²SCAN gap changes by +3 meV when squeezed and by −3 meV when stretched, so dE/d ln V is −0.14 eV and dE/dP is 2.7 meV per GPa. The least direct gap changes by +10 meV when squeezed and by −12 meV when stretched, so its dE/d ln V is −0.55 eV and its dE/dP is 10.4 meV per GPa.", "The remaining notes are on the crystal's structure and ground state.", "Another structure of this formula, one from the Materials Project in space group P2_1/m, lies 14 meV per atom below the crystal."]}, "run_times": {"this_property": ["r²SCAN relaxation in a fixed cell, 9 runs (10 atoms, 240 k-points): from 10 s (1 step) to 30 s (6 steps) on 16 vCPUs (AMD EPYC), summing to 2.9 min.", "r²SCAN single point with band energies, 3 runs (10 atoms, 60 k-points): from 19 s (bands at 75 k-points) to 21 s (bands at 77 k-points) on 4 vCPUs (AMD EPYC), summing to 60 s.", "Together these used 50 vCPU-minutes."]}}